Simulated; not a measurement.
{"formula": "MoSe2", "space_group": "P6_3/mmc", "property": "permittivity and refractive index", "units": {}, "notes": ["The starting structure is a calculated one from the Materials Project, with 6 atoms in the primitive cell.", "The ground states with a U are in PBE+U (U = 4.38 eV on Mo).", "A method without structure_from relaxed the crystal itself. Its time sums all of its runs on this crystal, with any search of magnetic orders. A method with structure_from starts from that ground state, whose runs its time leaves out, and so does one with relaxed_again_from, which then relaxes the crystal by its own method. Runs on elements and free atoms, which many crystals share, are mostly left out too. Machines differ, so like runs' times can differ severalfold. K-points are counted before symmetry."], "caution": "Some of these results are doubtful; see the notes after them.", "calculated": {"the local density approximation": [{"method": "LDA", "program": "our DFT code", "structure_from": "LDA", "calculation": "the dielectric response", "qualified_as": {"refractive index": "of the electrons alone, at long wavelengths", "birefringence": "of the electrons alone, at long wavelengths; in size"}, "caution": "Some of these results are doubtful; see the notes after them.", "values": {"static permittivity": 14.6, "electronic permittivity": 14.1, "refractive index": 3.76, "birefringence": 1.13}, "details": {"static permittivity": "a mean over directions, with 17.4 along a and 8.96 along c of the calculated P6_3/mmc cell", "electronic permittivity": "a mean over directions, with 16.8 along a and 8.81 along c of the calculated P6_3/mmc cell", "refractive index": "a mean over directions, with 4.09 along a and 2.97 along c of the calculated P6_3/mmc cell"}, "vCPU_hours": 0.15, "longest_run": "Our DFT code, LDA DFPT Γ-point phonons, permittivity and Born charges with their ground state (6 atoms, 243 k-points, 400-point k-mesh for the field's response in a reduced basis): 2.2 min on 4 vCPUs (Intel Xeon)"}], "GGAs": [{"method": "BLYP", "program": "our DFT code", "structure_from": "BLYP", "calculation": "the dielectric response", "qualified_as": {"refractive index": "of the electrons alone, at long wavelengths", "birefringence": "of the electrons alone, at long wavelengths; in size"}, "caution": "Some of these results are doubtful; see the notes after them.", "values": {"static permittivity": 7.55, "electronic permittivity": 7.39, "refractive index": 2.72, "birefringence": 1.82}, "details": {"static permittivity": "a mean over directions, with 10.4 along a and 1.87 along c of the calculated P6_3/mmc cell", "electronic permittivity": "a mean over directions, with 10.1 along a and 1.87 along c of the calculated P6_3/mmc cell", "refractive index": "a mean over directions, with 3.19 along a and 1.37 along c of the calculated P6_3/mmc cell"}, "vCPU_hours": 0.66, "longest_run": "Our DFT code, BLYP DFPT Γ-point phonons, permittivity and Born charges with their ground state (6 atoms, 162 k-points, 200-point k-mesh for the field's response in a reduced basis, cell with vacuum): 2.5 min on 16 vCPUs (Intel Xeon)", "notes_on_the_results": {"notes": ["In BLYP, whose gaps are usually too narrow, the least direct gap is only 1.23 eV, so the index and the figures that follow from it may be too large."]}}, {"method": "PBE", "program": "our DFT code", "structure_from": "PBE", "calculation": "the dielectric response", "qualified_as": {"refractive index": "of the electrons alone, at long wavelengths", "birefringence": "of the electrons alone, at long wavelengths; in size"}, "caution": "Some of these results are doubtful; see the notes after them.", "values": {"static permittivity": 11.3, "electronic permittivity": 11.0, "refractive index": 3.31, "birefringence": 1.8}, "details": {"static permittivity": "a mean over directions, with 14.9 along a and 4.03 along c of the calculated P6_3/mmc cell", "electronic permittivity": "a mean over directions, with 14.4 along a and 4.01 along c of the calculated P6_3/mmc cell", "refractive index": "a mean over directions, with 3.8 along a and 2 along c of the calculated P6_3/mmc cell"}, "vCPU_hours": 0.16, "longest_run": "Our DFT code, PBE DFPT Γ-point phonons, permittivity and Born charges with their ground state (6 atoms, 200 k-points, 200-point k-mesh for the field's response in a reduced basis): 2.4 min on 4 vCPUs (Intel Xeon)", "notes_on_the_results": {"notes": ["In PBE, whose gaps are usually too narrow, the least direct gap is only 1.43 eV, so the index and the figures that follow from it may be too large."]}}, {"method": "PBEsol", "program": "our DFT code", "structure_from": "PBEsol", "calculation": "the dielectric response", "qualified_as": {"refractive index": "of the electrons alone, at long wavelengths", "birefringence": "of the electrons alone, at long wavelengths; in size"}, "caution": "Some of these results are doubtful; see the notes after them.", "values": {"static permittivity": 13.8, "electronic permittivity": 13.4, "refractive index": 3.66, "birefringence": 1.29}, "details": {"static permittivity": "a mean over directions, with 16.9 along a and 7.69 along c of the calculated P6_3/mmc cell", "electronic permittivity": "a mean over directions, with 16.4 along a and 7.58 along c of the calculated P6_3/mmc cell", "refractive index": "a mean over directions, with 4.04 along a and 2.75 along c of the calculated P6_3/mmc cell"}, "vCPU_hours": 0.17, "longest_run": "Our DFT code, PBEsol DFPT Γ-point phonons, permittivity and Born charges with their ground state (6 atoms, 300 k-points, 400-point k-mesh for the field's response in a reduced basis): 2.5 min on 4 vCPUs (Intel Xeon)", "notes_on_the_results": {"notes": ["In PBEsol, whose gaps are usually too narrow, the least direct gap is only 1.49 eV, so the index and the figures that follow from it may be too large."]}}, {"method": "revPBE", "program": "our DFT code", "structure_from": "revPBE", "calculation": "the dielectric response", "qualified_as": {"refractive index": "of the electrons alone, at long wavelengths", "birefringence": "of the electrons alone, at long wavelengths; in size"}, "caution": "Some of these results are doubtful; see the notes after them.", "values": {"static permittivity": 8.8, "electronic permittivity": 8.56, "refractive index": 2.93, "birefringence": 1.87}, "details": {"static permittivity": "a mean over directions, with 12 along a and 2.38 along c of the calculated P6_3/mmc cell", "electronic permittivity": "a mean over directions, with 11.7 along a and 2.38 along c of the calculated P6_3/mmc cell", "refractive index": "a mean over directions, with 3.41 along a and 1.54 along c of the calculated P6_3/mmc cell"}, "vCPU_hours": 0.12, "longest_run": "Our DFT code, revPBE DFPT Γ-point phonons, permittivity and Born charges with their ground state (6 atoms, 162 k-points, 200-point k-mesh for the field's response in a reduced basis): 1.7 min on 4 vCPUs (AMD EPYC)", "notes_on_the_results": {"notes": ["In revPBE, whose gaps are usually too narrow, the least direct gap is only 1.39 eV, so the index and the figures that follow from it may be too large.", "No mean frequency of the polar vibrations is given, since the lowest vibration came out imaginary."]}}, {"method": "RPBE", "program": "our DFT code", "structure_from": "RPBE", "calculation": "the dielectric response", "qualified_as": {"refractive index": "of the electrons alone, at long wavelengths", "birefringence": "of the electrons alone, at long wavelengths; in size"}, "caution": "Some of these results are doubtful; see the notes after them.", "values": {"static permittivity": 9.68, "electronic permittivity": 9.42, "refractive index": 3.07, "birefringence": 1.91}, "details": {"static permittivity": "a mean over directions, with 13.1 along a and 2.78 along c of the calculated P6_3/mmc cell", "electronic permittivity": "a mean over directions, with 12.7 along a and 2.77 along c of the calculated P6_3/mmc cell", "refractive index": "a mean over directions, with 3.57 along a and 1.66 along c of the calculated P6_3/mmc cell"}, "vCPU_hours": 0.17, "longest_run": "Our DFT code, RPBE DFPT Γ-point phonons, permittivity and Born charges with their ground state (6 atoms, 162 k-points, 200-point k-mesh for the field's response in a reduced basis): 2.6 min on 4 vCPUs (AMD EPYC)", "notes_on_the_results": {"notes": ["In RPBE, whose gaps are usually too narrow, the least direct gap is only 1.37 eV, so the index and the figures that follow from it may be too large.", "No mean frequency of the polar vibrations is given, since the lowest vibration came out imaginary."]}}], "GGAs with dispersion forces": [{"method": "PBE+D3", "program": "our DFT code", "structure_from": "PBE+D3", "calculation": "the dielectric response", "qualified_as": {"refractive index": "of the electrons alone, at long wavelengths", "birefringence": "of the electrons alone, at long wavelengths; in size"}, "caution": "Some of these results are doubtful; see the notes after them.", "values": {"static permittivity": 14.8, "electronic permittivity": 14.3, "refractive index": 3.79, "birefringence": 1.15}, "details": {"static permittivity": "a mean over directions, with 17.6 along a and 9.03 along c of the calculated P6_3/mmc cell", "electronic permittivity": "a mean over directions, with 17.1 along a and 8.89 along c of the calculated P6_3/mmc cell", "refractive index": "a mean over directions, with 4.13 along a and 2.98 along c of the calculated P6_3/mmc cell"}, "vCPU_hours": 0.16, "longest_run": "Our DFT code, PBE+D3 DFPT Γ-point phonons, permittivity and Born charges with their ground state (6 atoms, 300 k-points, 400-point k-mesh for the field's response in a reduced basis): 2.4 min on 4 vCPUs (Intel Xeon)", "notes_on_the_results": {"notes": ["In PBE+D3, whose gaps are usually too narrow, the least direct gap is only 1.46 eV, so the index and the figures that follow from it may be too large."]}}, {"method": "revPBE+D3", "program": "our DFT code", "structure_from": "revPBE+D3", "calculation": "the dielectric response", "qualified_as": {"refractive index": "of the electrons alone, at long wavelengths", "birefringence": "of the electrons alone, at long wavelengths; in size"}, "caution": "Some of these results are doubtful; see the notes after them.", "values": {"static permittivity": 15.6, "electronic permittivity": 15.1, "refractive index": 3.89, "birefringence": 0.962}, "details": {"static permittivity": "a mean over directions, with 18.1 along a and 10.6 along c of the calculated P6_3/mmc cell", "electronic permittivity": "a mean over directions, with 17.5 along a and 10.4 along c of the calculated P6_3/mmc cell", "refractive index": "a mean over directions, with 4.18 along a and 3.22 along c of the calculated P6_3/mmc cell"}, "vCPU_hours": 0.086, "longest_run": "Our DFT code, revPBE+D3 DFPT Γ-point phonons, permittivity and Born charges with their ground state (6 atoms, 300 k-points, 400-point k-mesh for the field's response in a reduced basis): 77 s on 4 vCPUs (AMD EPYC)", "notes_on_the_results": {"notes": ["In revPBE+D3, whose gaps are usually too narrow, the least direct gap is only 1.50 eV, so the index and the figures that follow from it may be too large."]}}], "meta-GGAs": [{"method": "r²SCAN", "program": "our DFT code", "structure_from": "r²SCAN+rVV10", "calculation": "the dielectric response", "qualified_as": {"refractive index": "of the electrons alone, at long wavelengths", "birefringence": "of the electrons alone, at long wavelengths; in size"}, "caution": "Some of these results are doubtful; see the notes after them.", "values": {"electronic permittivity": 12.9, "refractive index": 3.59, "birefringence": 1.4}, "details": {"electronic permittivity": "a mean over directions, with 16 along a and 6.77 along c of the calculated P6_3/mmc cell", "refractive index": "a mean over directions, with 4 along a and 2.6 along c of the calculated P6_3/mmc cell"}, "vCPU_hours": 0.72, "longest_run": "Our DFT code, r²SCAN DFPT permittivity and Born charges with their ground state (6 atoms, 300 k-points, 400-point k-mesh for the field's response in a reduced basis): 2.1 min on 16 vCPUs (Intel Xeon)", "time_is_shared_with": ["r²SCAN+rVV10"], "notes_on_the_results": {"notes": ["In r²SCAN, whose gaps are usually too narrow, the least direct gap is only 1.49 eV, so the index and the figures that follow from it may be too large."]}}, {"method": "r²SCAN", "program": "our DFT code", "structure_from": "r²SCAN", "calculation": "the dielectric response", "qualified_as": {"refractive index": "of the electrons alone, at long wavelengths", "birefringence": "of the electrons alone, at long wavelengths; in size"}, "caution": "Some of these results are doubtful; see the notes after them.", "values": {"static permittivity": 12.4, "electronic permittivity": 12.1, "refractive index": 3.48, "birefringence": 1.56}, "details": {"static permittivity": "a mean over directions, with 15.8 along a and 5.6 along c of the calculated P6_3/mmc cell", "electronic permittivity": "a mean over directions, with 15.4 along a and 5.56 along c of the calculated P6_3/mmc cell", "refractive index": "a mean over directions, with 3.92 along a and 2.36 along c of the calculated P6_3/mmc cell"}, "vCPU_hours": 0.5, "longest_run": "Our DFT code, r²SCAN DFPT Γ-point phonons, permittivity and Born charges with their ground state (6 atoms, 300 k-points, 400-point k-mesh for the field's response in a reduced basis): 1.9 min on 16 vCPUs (Intel Xeon)", "notes_on_the_results": {"notes": ["In r²SCAN, whose gaps are usually too narrow, the least direct gap is only 1.47 eV, so the index and the figures that follow from it may be too large."]}}, {"method": "r²SCAN", "program": "our DFT code", "structure_from": "r²SCAN+D4", "calculation": "the dielectric response", "qualified_as": {"refractive index": "of the electrons alone, at long wavelengths", "birefringence": "of the electrons alone, at long wavelengths; in size"}, "caution": "Some of these results are doubtful; see the notes after them.", "values": {"electronic permittivity": 12.9, "refractive index": 3.6, "birefringence": 1.46}, "details": {"electronic permittivity": "a mean over directions, with 16.1 along a and 6.55 along c of the calculated P6_3/mmc cell", "refractive index": "a mean over directions, with 4.02 along a and 2.56 along c of the calculated P6_3/mmc cell"}, "vCPU_hours": 0.3, "longest_run": "Our DFT code, r²SCAN DFPT permittivity and Born charges with their ground state (6 atoms, 243 k-points, 400-point k-mesh for the field's response in a reduced basis): 3.3 min on 4 vCPUs (Intel Xeon)", "time_is_shared_with": ["r²SCAN+D4"], "notes_on_the_results": {"notes": ["In r²SCAN, whose gaps are usually too narrow, the least direct gap is only 1.41 eV, so the index and the figures that follow from it may be too large."]}}, {"method": "r²SCAN+D3", "program": "our DFT code", "structure_from": "r²SCAN+D3", "calculation": "the dielectric response", "qualified_as": {"refractive index": "of the electrons alone, at long wavelengths", "birefringence": "of the electrons alone, at long wavelengths; in size"}, "caution": "Some of these results are doubtful; see the notes after them.", "values": {"static permittivity": 13.3, "electronic permittivity": 13.0, "refractive index": 3.61, "birefringence": 1.37}, "details": {"static permittivity": "a mean over directions, with 16.5 along a and 7.02 along c of the calculated P6_3/mmc cell", "electronic permittivity": "a mean over directions, with 16 along a and 6.95 along c of the calculated P6_3/mmc cell", "refractive index": "a mean over directions, with 4 along a and 2.64 along c of the calculated P6_3/mmc cell"}, "vCPU_hours": 0.51, "longest_run": "Our DFT code, r²SCAN+D3 DFPT Γ-point phonons, permittivity and Born charges with their ground state (6 atoms, 300 k-points, 400-point k-mesh for the field's response in a reduced basis): 1.9 min on 16 vCPUs (Intel Xeon)", "notes_on_the_results": {"notes": ["In r²SCAN+D3, whose gaps are usually too narrow, the least direct gap is only 1.50 eV, so the index and the figures that follow from it may be too large."]}}, {"method": "r²SCAN+D4", "program": "our DFT code", "structure_from": "r²SCAN+D4", "calculation": "the dielectric response", "caution": "Some of these results are doubtful; see the notes after them.", "values": {"static permittivity": 13.2}, "details": {"static permittivity": "a mean over directions, with 16.5 along a and 6.61 along c of the calculated P6_3/mmc cell"}, "vCPU_hours": 0.3, "longest_run": "Our DFT code, r²SCAN DFPT permittivity and Born charges with their ground state (6 atoms, 243 k-points, 400-point k-mesh for the field's response in a reduced basis): 3.3 min on 4 vCPUs (Intel Xeon)", "time_is_shared_with": ["r²SCAN"], "notes_on_the_results": {"notes": ["In r²SCAN, whose gaps are usually too narrow, the least direct gap is only 1.41 eV, so the index and the figures that follow from it may be too large."]}}, {"method": "r²SCAN+rVV10", "program": "our DFT code", "structure_from": "r²SCAN+rVV10", "calculation": "the dielectric response", "caution": "Some of these results are doubtful; see the notes after them.", "values": {"static permittivity": 13.2}, "details": {"static permittivity": "a mean over directions, with 16.4 along a and 6.83 along c of the calculated P6_3/mmc cell"}, "vCPU_hours": 0.72, "longest_run": "Our DFT code, r²SCAN DFPT permittivity and Born charges with their ground state (6 atoms, 300 k-points, 400-point k-mesh for the field's response in a reduced basis): 2.1 min on 16 vCPUs (Intel Xeon)", "time_is_shared_with": ["r²SCAN"], "notes_on_the_results": {"notes": ["In r²SCAN, whose gaps are usually too narrow, the least direct gap is only 1.49 eV, so the index and the figures that follow from it may be too large."]}}, {"method": "r²SCAN+rVV10", "program": "VASP 6.6.1", "structure_from": "r²SCAN+rVV10", "calculation": "the dielectric response", "qualified_as": {"static permittivity": "with our DFT code's ε∞"}, "notes": ["The repeat took the electronic permittivity from our DFT code, so it doesn't test that."], "values": {"static permittivity": 13.2}, "details": {"static permittivity": "a mean over directions, with 16.4 along a and 6.83 along c of the calculated P6_3/mmc cell"}}], "functionals with a Hubbard U": [{"method": "PBE+U", "program": "our DFT code", "structure_from": "PBE+U", "calculation": "the dielectric response", "qualified_as": {"refractive index": "of the electrons alone, at long wavelengths", "birefringence": "of the electrons alone, at long wavelengths; in size"}, "caution": "Some of these results are doubtful; see the notes after them.", "values": {"static permittivity": 14.7, "electronic permittivity": 14.1, "refractive index": 3.75, "birefringence": 2.32}, "details": {"static permittivity": "a mean over directions, with 19.9 along a and 4.18 along c of the calculated P6_3/mmc cell", "electronic permittivity": "a mean over directions, with 19 along a and 4.17 along c of the calculated P6_3/mmc cell", "refractive index": "a mean over directions, with 4.36 along a and 2.04 along c of the calculated P6_3/mmc cell"}, "vCPU_hours": 0.36, "longest_run": "Our DFT code, PBE+U DFPT Γ-point phonons, permittivity and Born charges with their ground state (6 atoms, 200 k-points, 200-point k-mesh for the field's response in a reduced basis): 5.4 min on 4 vCPUs (Intel Xeon)", "notes_on_the_results": {"notes": ["In PBE+U, whose gaps are usually too narrow, the least direct gap is only 1.19 eV, so the index and the figures that follow from it may be too large."]}}], "hybrid functionals": [{"method": "B3LYP", "program": "our DFT code", "structure_from": "B3LYP", "calculation": "the dielectric response", "qualified_as": {"refractive index": "of the electrons alone, at long wavelengths", "birefringence": "of the electrons alone, at long wavelengths; in size"}, "notes": ["The force constants come from a coarser k-mesh than usual, and are corrected by the change that r²SCAN shows between the two."], "caution": "Some of these results are doubtful; see the notes after them.", "values": {"static permittivity": 8.31, "electronic permittivity": 8.1, "refractive index": 2.85, "birefringence": 1.82}, "details": {"static permittivity": "a mean over directions, with 11.3 along a and 2.25 along c of the calculated P6_3/mmc cell", "electronic permittivity": "a mean over directions, with 11 along a and 2.25 along c of the calculated P6_3/mmc cell", "refractive index": "a mean over directions, with 3.32 along a and 1.5 along c of the calculated P6_3/mmc cell"}, "vCPU_hours": 4.5, "longest_run": "Our DFT code, B3LYP DFPT permittivity and Born charges with their ground state (6 atoms, 98 k-points): 3.5 min on 32 vCPUs (AMD EPYC)", "notes_on_the_results": {"notes": ["No mean frequency of the polar vibrations is given, since the lowest vibration came out imaginary."]}}, {"method": "HSE06", "program": "our DFT code", "structure_from": "HSE06", "calculation": "the dielectric response", "qualified_as": {"refractive index": "of the electrons alone, at long wavelengths", "birefringence": "of the electrons alone, at long wavelengths; in size"}, "caution": "Some of these results are doubtful; see the notes after them.", "values": {"static permittivity": 10.9, "electronic permittivity": 10.6, "refractive index": 3.25, "birefringence": 1.66}, "details": {"static permittivity": "a mean over directions, with 14.2 along a and 4.2 along c of the calculated P6_3/mmc cell", "electronic permittivity": "a mean over directions, with 13.8 along a and 4.18 along c of the calculated P6_3/mmc cell", "refractive index": "a mean over directions, with 3.71 along a and 2.04 along c of the calculated P6_3/mmc cell"}, "vCPU_hours": 12, "longest_run": "Our DFT code, HSE06 DFPT permittivity and Born charges with their ground state (6 atoms, 54 k-points, 1,344-point k-mesh for the field's response in a reduced basis, 16-point k-mesh for the exact exchange in that response): 21 min on 32 vCPUs (AMD EPYC)"}, {"method": "HSE06+D3", "program": "our DFT code", "structure_from": "HSE06+D3", "calculation": "the dielectric response", "qualified_as": {"refractive index": "of the electrons alone, at long wavelengths", "birefringence": "of the electrons alone, at long wavelengths; in size"}, "notes": ["The force constants come from a coarser k-mesh than usual, and are corrected by the change that r²SCAN shows between the two."], "values": {"static permittivity": 13.7, "electronic permittivity": 13.3, "refractive index": 3.65, "birefringence": 1.11}, "details": {"static permittivity": "a mean over directions, with 16.4 along a and 8.36 along c of the calculated P6_3/mmc cell", "electronic permittivity": "a mean over directions, with 15.9 along a and 8.24 along c of the calculated P6_3/mmc cell", "refractive index": "a mean over directions, with 3.98 along a and 2.87 along c of the calculated P6_3/mmc cell"}, "vCPU_hours": 6.7, "longest_run": "Our DFT code, HSE06 DFPT permittivity and Born charges with their ground state (6 atoms, 72 k-points, 576-point k-mesh for the field's response in a reduced basis, 50-point k-mesh for the exact exchange in that response): 11 min on 32 vCPUs (AMD EPYC)"}, {"method": "HSEsol", "program": "our DFT code", "structure_from": "HSEsol", "calculation": "the dielectric response", "qualified_as": {"refractive index": "of the electrons alone, at long wavelengths", "birefringence": "of the electrons alone, at long wavelengths; in size"}, "values": {"static permittivity": 12.3, "electronic permittivity": 11.9, "refractive index": 3.45, "birefringence": 1.39}, "details": {"static permittivity": "a mean over directions, with 15.4 along a and 6.14 along c of the calculated P6_3/mmc cell", "electronic permittivity": "a mean over directions, with 14.8 along a and 6.08 along c of the calculated P6_3/mmc cell", "refractive index": "a mean over directions, with 3.85 along a and 2.47 along c of the calculated P6_3/mmc cell"}, "vCPU_hours": 7.4, "longest_run": "Our DFT code, HSEsol DFPT permittivity and Born charges with their ground state (6 atoms, 72 k-points, 128-point k-mesh for the field's response in a reduced basis, 16-point k-mesh for the exact exchange in that response): 21 min on 16 vCPUs (Intel Xeon)"}, {"method": "PBE0", "program": "our DFT code", "structure_from": "PBE0", "calculation": "the dielectric response", "qualified_as": {"refractive index": "of the electrons alone, at long wavelengths", "birefringence": "of the electrons alone, at long wavelengths; in size"}, "caution": "Some of these results are doubtful; see the notes after them.", "values": {"static permittivity": 10.8, "electronic permittivity": 10.5, "refractive index": 3.24, "birefringence": 1.66}, "details": {"static permittivity": "a mean over directions, with 14.1 along a and 4.17 along c of the calculated P6_3/mmc cell", "electronic permittivity": "a mean over directions, with 13.6 along a and 4.15 along c of the calculated P6_3/mmc cell", "refractive index": "a mean over directions, with 3.69 along a and 2.04 along c of the calculated P6_3/mmc cell"}, "vCPU_hours": 3.2, "longest_run": "Our DFT code, PBE0 DFPT permittivity and Born charges with their ground state (6 atoms, 54 k-points): 4.8 min on 16 vCPUs (Intel Xeon)"}, {"method": "r²SCAN+rVV10 with independent particles and HSE06's gap", "program": "our DFT code", "structure_from": "r²SCAN+rVV10", "calculation": "an absorption spectrum", "qualified_as": {"electronic permittivity": "a mean over directions", "refractive index": "at long wavelengths; a mean over directions", "birefringence": "at long wavelengths; in size"}, "values": {"electronic permittivity": 13.0, "refractive index": 3.6, "birefringence": 0.749}, "vCPU_hours": 0.66, "longest_run": "Our DFT code, r²SCAN+rVV10 single point with independent-particle optics (6 atoms, 363 k-points, 35 empty bands): 7.5 min on 4 vCPUs (Intel Xeon)"}, {"method": "r²SCAN0", "program": "our DFT code", "structure_from": "r²SCAN0", "calculation": "the dielectric response", "qualified_as": {"refractive index": "of the electrons alone, at long wavelengths", "birefringence": "of the electrons alone, at long wavelengths; in size"}, "caution": "Some of these results are doubtful; see the notes after them.", "values": {"static permittivity": 11.6, "electronic permittivity": 11.3, "refractive index": 3.36, "birefringence": 1.55}, "details": {"static permittivity": "a mean over directions, with 14.8 along a and 5.04 along c of the calculated P6_3/mmc cell", "electronic permittivity": "a mean over directions, with 14.4 along a and 5.01 along c of the calculated P6_3/mmc cell", "refractive index": "a mean over directions, with 3.79 along a and 2.24 along c of the calculated P6_3/mmc cell"}, "vCPU_hours": 1.9, "longest_run": "Our DFT code, r²SCAN DFPT permittivity and Born charges with their ground state (6 atoms, 128 k-points, 128-point k-mesh for the field's response in a reduced basis): 2.9 min on 4 vCPUs (Intel Xeon)"}, {"method": "r²SCANh", "program": "our DFT code", "structure_from": "r²SCANh", "calculation": "the dielectric response", "qualified_as": {"refractive index": "of the electrons alone, at long wavelengths", "birefringence": "of the electrons alone, at long wavelengths; in size"}, "caution": "Some of these results are doubtful; see the notes after them.", "values": {"static permittivity": 11.9, "electronic permittivity": 11.6, "refractive index": 3.41, "birefringence": 1.54}, "details": {"static permittivity": "a mean over directions, with 15.2 along a and 5.35 along c of the calculated P6_3/mmc cell", "electronic permittivity": "a mean over directions, with 14.8 along a and 5.31 along c of the calculated P6_3/mmc cell", "refractive index": "a mean over directions, with 3.85 along a and 2.3 along c of the calculated P6_3/mmc cell"}, "vCPU_hours": 2.8, "longest_run": "Our DFT code, r²SCANh DFPT permittivity and Born charges with their ground state (6 atoms, 54 k-points): 3.7 min on 16 vCPUs (Intel Xeon)"}]}, "notes_on_the_results": {"notes_on_several_methods": [{"methods": ["LDA", "BLYP", "revPBE", "RPBE"], "note": "The k-mesh may be coarse for the vibrations. It wasn't refined further, since a small error in their forces would change the static permittivity by under 4%."}, {"methods": ["BLYP", "revPBE", "RPBE", "B3LYP"], "note": "Its relaxation moved far from the starting structure, so its bonding may differ from the real crystal's."}, {"methods": ["BLYP", "PBE", "revPBE", "RPBE", "r²SCAN in our DFT code, on the structure from r²SCAN", "PBE+U", "B3LYP", "HSE06", "PBE0", "r²SCAN0", "r²SCANh"], "note": "The lowest frequency is too near zero to tell whether the crystal would distort, since for such a vibration a real one under 20 cm⁻¹ can't be told from an imaginary one."}, {"methods": ["BLYP", "revPBE", "RPBE", "B3LYP"], "note": "Its layers, chains or molecules are all but unbound in this functional, so its volume probably depends on where the relaxation stopped."}, {"methods": ["B3LYP", "PBE0", "r²SCAN0", "r²SCANh"], "note": "The field's k-mesh was a little too coarse. So the response is corrected by two thirds of the change that r²SCAN shows from that mesh to a converged one, since HSE06's electronic permittivity changed by about that share in our tests."}]}}